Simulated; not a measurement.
{"formula": "Cs2B12H12", "space_group": "Fm-3", "property": "band gap under pressure", "method": {"name": "r²SCAN, from cells of slightly less and more volume with the shape and atoms relaxed, at 0 K", "program": "dft", "known_error": "In our tests of r²SCAN on nine mostly stiff crystals without moments, the gap's dE/d ln V was on average 1.0 eV from the measured one and its dE/dP 7 meV per GPa, though a soft crystal's error per GPa can be many times that."}, "notes": ["The remaining notes are on the crystal's structure and ground state.", "The gap in r²SCAN is typically 20 to 30% too narrow, by our tests."], "values": {"gap_slope_with_pressure_meV_per_GPa": 177, "gap_slope_with_log_volume_eV": -1.89, "least_direct_gap_slope_with_log_volume_eV": -1.93, "hydrostatic_bulk_modulus_GPa": 10.7}, "structure": {"cell": {"a": 11.272}, "sites": [["Cs", "8c", 0.25, 0.25, 0.25], ["B", "48h", 0, 0.0787, 0.1275], ["H", "48h", 0, 0.1338, 0.2184]], "relaxed_in": "r²SCAN", "starting_structure": "a measured one from the Crystallography Open Database"}, "ground_state": {"method": "r²SCAN", "program": "dft", "energy_above_hull_meV_per_atom": 0, "band_gap_eV": 5.92, "magnetic_order": "none"}, "notes_on_the_results": {"notes": ["With 2% less and more volume (steps of 0.02 in ln V), and the shape and atoms relaxed, the pressure changes by +0.22 and −0.20 GPa, which is a bulk modulus of 10.7 GPa.", "The r²SCAN gap changes by +37 meV when squeezed and by −38 meV when stretched, so dE/d ln V is −1.89 eV and dE/dP is 177.2 meV per GPa.", "The least direct gap changes by +38 meV when squeezed and by −39 meV when stretched, so its dE/d ln V is −1.93 eV and its dE/dP is 180.8 meV per GPa."]}, "run_times": {"this_property": ["r²SCAN relaxation in a fixed cell, 3 runs (26 atoms, 5×5×5 k-mesh): from 6 s (1 step) to 8 s (4 steps) on 16 vCPUs (AMD EPYC), summing to 22 s.", "r²SCAN single point with band energies, 3 runs (26 atoms, 3×3×3 k-mesh, bands at 10 k-points): 8 to 9 s each on 4 vCPUs (AMD EPYC), summing to 25 s.", "Together these used 7.5 vCPU-minutes."]}}